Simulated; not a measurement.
{"material": "amorphous SiO₂/largely crystalline HfO₂ with an oxide layer of 75% In and 25% Ge", "family": "dipole layers between amorphous silica and largely crystalline hafnia", "design": {"dopant": "Ge", "codopant": "In", "share": 75}, "added_cations_1e14_per_cm2": {"Ge": 1.81, "In": 5.44}, "method": "Learned potentials made this structure. NEP89 quenched the two films, and PET-MAD relaxed them, and then, with every mass set to 25 u, melted the middle of the stack at 5000 K, held it at 3200 K for 4.5 ps, cooled it to 1400 K in 9 ps and then to 100 K, and relaxed it. r²SCAN at 500 eV (PAW, Γ point, dipole correction) then relaxed it for up to 12 steps, towards 0.12 eV/Å. Atoms tagged 0 stayed where the potentials put them, and those tagged 2 moved as one body. The undoped stacks' and crystalline oxides' values were calculated beforehand in the DFT code, with the same PAW files. A threshold shift is the vacuum step of a blank, which is the same stack with a layer of HfO₂, less this stack's.", "check_against_measurements": "This method missed its check: for six elements, differences between mean shifts were 0.32 V off, where 0.25 was allowed and predicting no change gives 0.44. That supports a large change's direction, and not its size. The other quantities are unchecked. No measured shift was compared for Ge. No measured shift was compared for In.", "limits": "There is no silicon channel, gate metal or fixed charge, and the layer was put at the interface by hand. The potentials have no explicit long-range electrostatics. PET-MAD's energies favour large dipoles more than r²SCAN's do, so it probably exaggerates differences between layers. The slab's free faces can set its gap. The melt's height is fixed by an assumed volume for each oxide, which the added thickness mostly repeats.", "note": "This is one small glass. Its step scatters from glass to glass by 0.6 to 1.2 V, depending on the layer, so only the mean of many is a prediction. A state's shares are as the DFT code divides it among the atoms, and another division would give other shares.", "zero_of_the_shifts": "The blank only adds HfO₂ to HfO₂, which should shift nothing, yet its vacuum step lies 0.26 ± 0.05 V from that of the stack with no layer, for an unknown cause. So the zero of these shifts is unsure by about that much, and those from the blank were mostly more negative than the measured ones. This layer's mean shift is negative from the blank and positive from the stack with no layer, so the calculation doesn't show which way it moves a threshold.", "threshold_shift_of_all_cells_V": {"mean": -0.143, "standard_error": 0.076, "cells": 127, "mean_from_the_stack_with_no_layer": 0.118}, "r2SCAN": {"vacuum_step_hafnia_less_silica_eV": -0.663, "slab_gap_eV": 3.111, "highest_filled_state_shares": {"O": 0.94, "Si": 0.0, "Hf": 0.05, "Ge": 0.0, "In": 0.0}, "lowest_empty_state_shares": {"O": 0.54, "Si": 0.02, "Hf": 0.08, "Ge": 0.03, "In": 0.33}, "threshold_shift_V": -0.725, "largest_force_left_eV_per_angstrom": 0.043, "dopants": {"Ge": {"effective_coordination_number": 3.93, "oxygen_bond_angstrom": 1.764, "share_of_its_oxygens_on_Si": 0.0, "share_of_its_oxygens_on_Hf": 0.75}, "In": {"effective_coordination_number": 5.0, "oxygen_bond_angstrom": 2.151, "share_of_its_oxygens_on_Si": 0.26, "share_of_its_oxygens_on_Hf": 0.65}}, "Si_O_Si_bridges": 44, "oxygens_on_one_Si": 8, "O_O_bonds": 0}, "structure_from_the_learned_potentials": {"cell_angstrom": [10.5, 10.5, 29.0], "elements": "O O O Si O O Si Si O O O O O O Si O O Si Si O O O Si O O Si Si Si Si O O O Si Si O O O O O O O O O Si O Si O O O O O O Si Si Si O Si O Si O Si O O Si O Si Si O O O O O O O Hf O O O Hf O O O Hf O O O O Hf Hf Hf O Hf Hf Hf O Hf Hf O Hf O Hf Hf O O O Hf Hf O O O O O Hf O O O Hf O O O Hf Hf O Hf O Hf Hf O O O O O O O O O Hf O O O O O O O O Ge O In O In O O O O O O Ge In In O O O In O In", "tags": "001010111011001110000110000011110101011110001100110011000111111100001100212122211211121222112121112111212212211112122212222121111112221122221212111111111111111111111", "positions_angstrom": [[1.993, 1.491, 8.887], [4.124, 2.274, 7.49], [2.552, 8.8, 12.392], [9.264, 4.665, 5.966], [10.287, 9.066, 12.799], [5.684, 2.677, 5.459], [4.562, 10.054, 9.546], [3.675, 3.776, 11.264], [7.913, 1.0, 10.115], [8.797, 4.752, 7.52], [7.661, 4.708, 11.592], [0.859, 5.776, 9.804], [2.145, 7.383, 7.95], [10.11, 0.345, 8.642], [6.372, 5.046, 10.681], [4.23, 4.036, 17.058], [3.528, 3.537, 9.693], [0.971, 0.713, 7.88], [4.201, 2.12, 5.884], [4.209, 0.537, 5.522], [8.827, 8.846, 5.975], [3.749, 2.406, 12.106], [8.679, 10.368, 9.25], [0.707, 1.694, 6.597], [6.186, 9.282, 5.955], [2.077, 8.446, 6.717], [9.853, 7.606, 6.285], [4.667, 9.713, 6.343], [4.936, 1.314, 11.9], [3.525, 7.257, 10.722], [10.295, 4.458, 11.787], [6.556, 4.449, 9.191], [0.854, 7.152, 8.915], [8.949, 3.765, 11.294], [7.365, 2.613, 7.589], [5.056, 4.57, 11.482], [4.688, 10.034, 7.931], [3.027, 9.723, 9.914], [1.044, 6.543, 12.555], [8.934, 9.176, 10.338], [4.818, 0.171, 13.021], [10.065, 7.369, 7.912], [2.804, 2.816, 5.311], [7.881, 3.848, 8.507], [4.883, 0.939, 10.303], [7.807, 1.268, 11.715], [1.689, 9.894, 7.322], [1.978, 3.761, 7.588], [8.077, 0.304, 16.097], [6.196, 6.615, 10.431], [3.549, 8.567, 6.042], [7.71, 10.076, 7.979], [2.446, 8.534, 10.808], [1.016, 5.4, 11.391], [2.926, 2.761, 8.457], [8.186, 3.61, 5.292], [1.425, 3.113, 6.203], [5.47, 8.99, 10.393], [4.503, 0.128, 14.651], [6.114, 2.772, 18.259], [5.113, 7.578, 11.104], [6.403, 1.975, 12.065], [1.44, 3.656, 16.168], [8.861, 9.068, 11.979], [9.304, 6.249, 5.549], [7.235, 2.443, 5.967], [7.643, 9.903, 6.368], [7.726, 0.898, 5.676], [8.931, 3.491, 9.697], [2.437, 4.688, 11.716], [0.268, 4.088, 5.632], [0.856, 7.983, 5.734], [8.176, 4.975, 23.655], [8.352, 8.208, 15.034], [1.632, 3.222, 23.279], [0.298, 9.276, 15.516], [8.174, 1.476, 23.651], [0.16, 10.223, 21.894], [9.547, 8.472, 22.18], [5.364, 10.253, 18.105], [2.083, 3.814, 19.018], [0.158, 3.224, 21.892], [0.982, 2.564, 17.763], [5.019, 9.154, 15.195], [0.177, 6.388, 15.74], [2.883, 10.23, 21.696], [0.042, 0.888, 17.5], [1.632, 10.223, 23.281], [1.633, 6.722, 23.275], [6.883, 6.722, 23.283], [3.246, 5.022, 14.43], [4.024, 2.983, 18.988], [4.298, 8.475, 22.177], [3.229, 10.207, 19.106], [2.927, 8.475, 23.647], [9.929, 10.385, 19.13], [5.805, 6.63, 19.747], [4.546, 8.604, 20.071], [6.879, 3.222, 23.28], [5.623, 6.307, 15.563], [6.401, 9.894, 19.829], [6.527, 1.084, 17.103], [0.484, 1.474, 23.707], [2.932, 8.8, 17.586], [2.927, 4.972, 23.645], [9.546, 1.473, 22.18], [8.429, 3.438, 19.467], [5.735, 8.477, 23.708], [5.408, 3.222, 21.889], [4.446, 1.287, 20.074], [9.416, 5.004, 20.055], [0.764, 6.866, 18.647], [4.254, 7.769, 16.381], [2.885, 6.724, 21.691], [8.202, 6.078, 17.324], [5.411, 6.725, 21.893], [4.294, 1.472, 22.18], [0.486, 4.976, 23.705], [5.12, 7.323, 12.737], [8.134, 10.223, 21.696], [6.882, 10.223, 23.279], [9.544, 4.973, 22.18], [8.177, 8.473, 23.653], [6.182, 4.914, 17.123], [0.486, 8.47, 23.706], [9.168, 4.911, 16.126], [1.154, 7.775, 16.836], [2.911, 0.394, 14.789], [2.874, 1.57, 18.096], [9.592, 8.625, 20.15], [5.188, 6.762, 17.933], [8.133, 6.723, 21.697], [0.161, 6.722, 21.885], [5.734, 4.973, 23.704], [9.586, 1.77, 20.012], [4.219, 5.093, 19.994], [4.298, 4.973, 22.175], [5.732, 1.472, 23.706], [2.88, 3.219, 21.692], [2.925, 1.475, 23.655], [6.853, 5.009, 19.208], [8.13, 3.227, 21.695], [7.124, 8.101, 19.498], [5.413, 10.224, 21.887], [7.746, 0.405, 18.813], [9.077, 9.412, 16.051], [8.182, 7.66, 12.421], [9.121, 6.958, 19.067], [8.924, 2.369, 12.102], [6.874, 7.004, 14.046], [7.447, 3.839, 16.121], [2.554, 7.888, 15.088], [5.331, 1.207, 15.532], [1.01, 8.229, 10.135], [9.627, 3.566, 17.804], [1.367, 10.114, 19.44], [2.858, 4.708, 16.071], [3.073, 6.767, 13.357], [9.883, 7.108, 13.826], [8.025, 10.378, 12.493], [9.659, 8.73, 17.607], [8.513, 5.59, 14.323], [1.546, 9.701, 13.94], [2.713, 6.216, 17.04], [2.282, 5.841, 19.488]]}, "structure_after_r2SCAN": {"cell_angstrom": [10.5, 10.5, 29.0], "elements": "O O O Si O O Si Si O O O O O O Si O O Si Si O O O Si O O Si Si Si Si O O O Si Si O O O O O O O O O Si O Si O O O O O O Si Si Si O Si O Si O Si O O Si O Si Si O O O O O O O Hf O O O Hf O O O Hf O O O O Hf Hf Hf O Hf Hf Hf O Hf Hf O Hf O Hf Hf O O O Hf Hf O O O O O Hf O O O Hf O O O Hf Hf O Hf O Hf Hf O O O O O O O O O Hf O O O O O O O O Ge O In O In O O O O O O Ge In In O O O In O In", "tags": "001010111011001110000110000011110101011110001100110011000111111100001100212122211211121222112121112111212212211112122212222121111112221122221212111111111111111111111", "positions_angstrom": [[1.993, 1.491, 8.887], [4.124, 2.274, 7.49], [2.415, 8.888, 12.336], [9.264, 4.665, 5.966], [10.138, 9.154, 12.733], [5.684, 2.677, 5.459], [4.518, 10.136, 9.532], [3.669, 3.939, 11.222], [7.887, 1.069, 10.067], [8.797, 4.752, 7.52], [7.723, 4.822, 11.517], [0.815, 5.795, 9.804], [2.145, 7.383, 7.95], [10.11, 0.345, 8.642], [6.405, 5.157, 10.644], [3.847, 4.4, 17.028], [3.481, 3.616, 9.669], [0.971, 0.713, 7.88], [4.201, 2.12, 5.884], [4.209, 0.537, 5.522], [8.827, 8.846, 5.975], [3.698, 2.577, 12.071], [8.66, 10.419, 9.232], [0.707, 1.694, 6.597], [6.186, 9.282, 5.955], [2.077, 8.446, 6.717], [9.853, 7.606, 6.285], [4.667, 9.713, 6.343], [4.849, 1.464, 11.824], [3.487, 7.361, 10.638], [10.366, 4.36, 11.748], [6.58, 4.522, 9.165], [0.854, 7.152, 8.915], [8.956, 3.79, 11.272], [7.365, 2.613, 7.589], [5.081, 4.674, 11.424], [4.688, 10.034, 7.931], [2.981, 9.806, 9.879], [0.858, 6.611, 12.522], [8.864, 9.223, 10.303], [4.702, 0.331, 12.941], [10.065, 7.369, 7.912], [2.804, 2.816, 5.311], [7.881, 3.848, 8.507], [4.786, 1.059, 10.236], [7.716, 1.348, 11.659], [1.689, 9.894, 7.322], [1.978, 3.761, 7.588], [7.701, 0.625, 15.967], [6.168, 6.722, 10.399], [3.549, 8.567, 6.042], [7.71, 10.076, 7.979], [2.396, 8.613, 10.755], [0.974, 5.452, 11.398], [2.926, 2.761, 8.457], [8.186, 3.61, 5.292], [1.425, 3.113, 6.203], [5.434, 9.105, 10.4], [4.25, 0.426, 14.536], [5.782, 3.194, 18.242], [5.061, 7.672, 11.061], [6.329, 2.1, 11.958], [0.991, 4.055, 16.158], [8.71, 9.148, 11.926], [9.304, 6.249, 5.549], [7.235, 2.443, 5.967], [7.643, 9.903, 6.368], [7.726, 0.898, 5.676], [8.932, 3.477, 9.683], [2.479, 4.91, 11.694], [0.268, 4.088, 5.632], [0.856, 7.983, 5.734], [7.709, 5.414, 23.541], [8.108, 8.522, 14.888], [1.165, 3.661, 23.165], [0.003, 9.676, 15.444], [7.707, 1.915, 23.537], [-0.307, 10.662, 21.78], [9.08, 8.911, 22.066], [4.97, 10.722, 17.951], [1.683, 4.216, 18.949], [-0.309, 3.663, 21.778], [0.564, 2.935, 17.748], [4.711, 9.479, 15.161], [-0.171, 6.716, 15.724], [2.416, 10.669, 21.582], [-0.395, 1.287, 17.403], [1.166, 10.662, 23.167], [1.166, 7.161, 23.161], [6.416, 7.162, 23.169], [2.901, 5.268, 14.437], [3.633, 3.402, 18.921], [3.832, 8.914, 22.063], [2.814, 10.615, 18.965], [2.46, 8.914, 23.533], [9.498, 10.784, 19.03], [5.406, 7.071, 19.67], [4.105, 9.055, 19.949], [6.412, 3.661, 23.166], [5.267, 6.632, 15.478], [5.944, 10.365, 19.707], [6.207, 1.519, 16.975], [0.017, 1.913, 23.593], [2.557, 9.181, 17.468], [2.46, 5.411, 23.531], [9.079, 1.912, 22.066], [7.947, 3.829, 19.388], [5.268, 8.916, 23.594], [4.942, 3.661, 21.775], [4.063, 1.681, 19.965], [8.95, 5.417, 19.953], [0.331, 7.273, 18.568], [3.895, 8.117, 16.311], [2.418, 7.164, 21.577], [7.811, 6.431, 17.211], [4.944, 7.164, 21.779], [3.827, 1.911, 22.066], [0.019, 5.415, 23.591], [4.988, 7.459, 12.687], [7.667, 10.662, 21.582], [6.415, 10.662, 23.165], [9.078, 5.412, 22.066], [7.71, 8.912, 23.539], [5.824, 5.298, 17.055], [0.019, 8.909, 23.592], [8.838, 5.204, 16.12], [0.767, 8.171, 16.789], [2.66, 0.692, 14.548], [2.466, 1.988, 18.017], [9.136, 9.038, 20.033], [4.821, 7.154, 17.845], [7.666, 7.162, 21.583], [-0.306, 7.162, 21.772], [5.267, 5.412, 23.59], [9.166, 2.172, 19.919], [3.804, 5.51, 19.891], [3.831, 5.412, 22.061], [5.266, 1.912, 23.592], [2.413, 3.658, 21.578], [2.458, 1.914, 23.541], [6.444, 5.456, 19.143], [7.664, 3.666, 21.581], [6.671, 8.569, 19.383], [4.946, 10.663, 21.773], [7.334, 0.848, 18.706], [8.756, 9.772, 15.904], [8.007, 7.759, 12.349], [8.69, 7.358, 18.965], [8.844, 2.413, 12.108], [6.657, 7.249, 14.042], [7.077, 4.156, 16.095], [2.221, 8.161, 14.995], [5.025, 1.564, 15.386], [0.97, 8.274, 10.086], [9.214, 3.932, 17.775], [0.948, 10.482, 19.276], [2.449, 5.059, 16.074], [2.906, 6.97, 13.332], [9.682, 7.242, 13.758], [7.865, 10.451, 12.429], [9.269, 9.106, 17.493], [8.236, 5.796, 14.27], [1.327, 9.882, 13.848], [2.324, 6.58, 17.019], [1.853, 6.241, 19.398]]}, "run_times": ["melt and quench of 2 cells with the learned potential PET-MAD, 64 runs (165 atoms): 2,403 to 6,592 s each on 4 vCPUs (AMD EPYC, Intel Xeon).", "r²SCAN relaxation, 128 runs (165 atoms): 144 to 1,420 s each on 16 vCPUs (AMD EPYC, Intel Xeon).", "HSE06 single point, 4 runs (165 atoms): 436 to 690 s each on 16 vCPUs (AMD EPYC, Intel Xeon)."]}